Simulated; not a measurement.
{"formula": "Gd5CuBi3", "space_group": "P6_3/mcm", "property": "Bader charges", "method": {"name": "r²SCAN+rVV10, with Bader's analysis of the density", "program": "our DFT code", "known_error": "In our tests on over 100 crystals, our DFT code's and VASP's mean charges of an element differed by 0.01 e in the median, and by about 0.3 e at most, in perchlorates, where our DFT code's match a calculation with all the electrons."}, "notes": ["Sites are numbered by element in the order of the structure's list, and are given only where an element's atoms differ by 0.05 e or more.", "A Bader charge is not an oxidation state: in a salt it's usually smaller, and in an alloy it also counts how the atoms share the space.", "Our own script averages the atoms' charges, and gives any maximum of the density on a bond between two like atoms of a non-metal or metalloid to those atoms.", "Electrons between the atoms, as in an electride, count as an atom's unless the density has a maximum there.", "The values leave out spin–orbit coupling."], "caution": "The crystal's structure or ground state is in some doubt; see the notes after the results.", "structure": {"cell": {"a": 9.345, "c": 6.464}, "sites": [["Gd", "4d", "1/3", "2/3", 0], ["Gd", "6g", 0.2567, 0, 0.25], ["Cu", "2b", 0, 0, 0], ["Bi", "6g", 0.6138, 0, 0.25]], "relaxed_in": "r²SCAN+rVV10", "starting_structure": "a calculated one from the Materials Project"}, "values": {"mean_charges_e": {"Gd": 1.23, "Cu": -1.17, "Bi": -1.66}, "charges_of_unlike_sites_e": {"Gd1": 1.04, "Gd2": 1.35}, "mean_basin_volumes_Å3": {"Gd": 20.8, "Cu": 23.2, "Bi": 39.0}}, "ground_state": {"method": "r²SCAN+rVV10", "program": "our DFT code", "energy_above_hull_meV_per_atom": 0, "magnetic_order": "ferromagnetic"}, "notes_on_the_results": {"notes": ["The remaining notes are on the crystal's structure and ground state.", "r²SCAN+rVV10 can choose the wrong magnetic order in a metal."]}, "run_times": {"this_property": ["Our DFT code, r²SCAN+rVV10 single point with Bader charges (18 atoms, 216 k-points, spin-polarised): 1.8 min on 16 vCPUs (AMD EPYC)."]}}